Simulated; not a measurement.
{"property": "formation energy and charge levels of a defect in a 2D semiconductor or insulator", "host": "monolayer SnS₂ (1T)", "formula": "SnS2", "defect": "N on a site of S beside a vacancy on a site of S in the same plane of atoms", "symbol": "N_S–v_S", "series": ["Atoms on a site of S, beside a vacancy on a site of S in the same plane of atoms, in monolayer SnS₂, with what is put in changing", "Monolayers with N on the site of an anion beside a vacancy on the site of an anion in the same plane of atoms, with the host changing"], "method": "Plane-wave PAW DFT in our DFT code, on a free-standing monolayer that repeats only in its plane, with no symmetry and no vibrations. r²SCAN+rVV10 made 62 rough relaxations in a cell of 36 sites at one k-point, from different sites, remade bonds, random moves and net spins, and from the lowest neutral shapes among 120 relaxations in a learned potential. The search had no starts from the learned potential PET-MAD. In 3,051 other cases its starts gave a neutral form over 0.1 eV (4% of a typical gap) below the other first starts' in 1.0%, and such a form of another defect in 2.4%. That test covered only neutral states. r²SCAN+rVV10 relaxed the lowest few at each charge in the main cell of 108 sites at Γ, and HSE06, which has no dispersion here, relaxed the lowest few of those, and each charge's shape at the next. r²SCAN+rVV10 also tried HSE06's lowest. rev-vdW-DF2 relaxed only r²SCAN+rVV10's lowest, or failing that HSE06's. Each of these three functionals has its own lattice, which is held. Forces were brought under 0.025 eV/Å. The charges from −2 to +2 were tried. The screened hybrid is a single point on HSE06's structure. It is r²SCAN with a share of exact exchange that follows the sheet's calculated screening, from 13% at short range to 100% at long range. Spin–orbit coupling is only in the values that name it, which are single points with any moment along the normal. Each listed charge's lowest state in the main cell was tested by our DFT code's search for lower electronic states. A charged cell is corrected to a lone defect by our own form of the dielectric-slab correction (after Komsa and others, Phys. Rev. X 4, 031044), with r²SCAN+rVV10's static polarisabilities and the far atoms' potentials. VASP 6.6.1 repeated r²SCAN+rVV10's structures as single points.", "lab_check_and_known_error": "This kind missed its lab check for levels, sites and ionisation energies, and passed it for the type of doping. The levels were measured by tunnelling in Mo and W dichalcogenides on substrates, while these sheets are free, and are themselves uncertain by 0.1 to 0.35 eV. With spin–orbit shifts added, HSE06's one-electron levels missed 21 measured depths by 0.30 eV on average (14% of the gap, against a mark of 10%), mostly by being shallower, and ordered 87% of clearly different pairs rightly. Its charge transition levels missed 12 by 0.29 eV (15%), the screened hybrid's by 0.27 (14%), and both ordered only 55% rightly. HSE06 had the measured type of doping in 24 of 26 cases, and the site, shape or spin in 10 of 14, some of them measured on thicker crystals, and two hosts' ionisation energies missed by 3% on average. Before doubtful measurements were set aside those were 25 of 29, 10 of 15 and, for three hosts, 6%. No formation energy was checked against a measurement. In r²SCAN+rVV10, and mostly in Mo and W dichalcogenides, a cell about twice as large moved formation energies and levels by 0.02 eV on average (under 1% of the mean energy or gap), though a shallow carrier's can move by 0.2. In that functional VASP repeated 49 formation energies to 0.02 eV on average (0.7% of their mean size), and 99 levels to under 0.01 eV (0.3% of the gap). In 59 cases from across this kind, a search with three times the starts found an HSE06 state that was over 0.1 eV lower (4% of a typical gap) at 10 of 195 charges, by up to 0.85 eV, though at none in a Mo or W dichalcogenide.", "definitions": "A defect counts as named while its guests stay near their sites and no other atom leaves its own by most of a bond. Other defects of the same atoms, such as swaps, weren't searched in full. Charge transition levels are thermodynamic, between the lowest shapes and spins found at each charge, and include the weakly screened energy of charging a sheet in vacuum. Of the band gaps, only the screened hybrid's and G₀W₀'s have that energy too, so a level just beyond another method's edge (a negative depth) can be inside a free sheet's gap. The screened hybrid's depths can be a few tenths of an eV too large, as its gap is mostly wider than G₀W₀'s and lacks spin–orbit coupling. A substrate or a dielectric would narrow the gap, and make donors and acceptors shallower. A carrier spreads over the cell if its mean weight on the outer half of the atoms is over 60% of that on all. A charge that is only such a carrier isn't counted, and a method that doesn't hold a charge has no value for its levels. A defect that is positive at mid-gap acts as a donor, and one that is negative as an acceptor, while a neutral one may still be a deep trap. There two charges are given where a level lies within 0.1 eV, and a neutral defect's spread carrier counts as given up. The screening length is 2π times the in-plane polarisability. One-electron levels are Kohn–Sham eigenvalues above that method's valence band, aligned by the far atoms with no charge correction. They're among the ten bands on either side of the last filled one, less those that spread over the cell. Without spin or spin–orbit coupling each holds two electrons. HSE06's solid reservoirs have r²SCAN+rVV10's cells, which are scaled to its own minimum unless they hold layers, chains or molecules. In a limit that is rich in one of the host's elements, the monolayer sets the other's, and no further compound is considered. A method in which the monolayer is unstable against its elements has no such limits. Heights count from the bent sheet, and nearest atoms are in Å from the defect's middle, with z along the normal. Moments are Hirshfeld's. A small v is a vacancy.", "notes": ["In HSE06 the level to the charge -2 lies well inside the conduction band, and isn't listed.", "In HSE06 the charge +2 isn't listed as stable, since it's the lowest only at Fermi levels where the perfect sheet itself traps carriers, or within 0.05 eV of those.", "In the screened hybrid the charge +2 is stable over less than 0.15 eV, which is within the method's error."], "host_values": {"lattice_constants_Å": {"HSE06": [3.66], "r²SCAN+rVV10": [3.655], "rev-vdW-DF2": [3.683]}, "bonds_in_HSE06_Å": {"Sn–S": [2.56]}, "band_gap_eV": {"HSE06": 2.52, "screened hybrid": 3.58, "r²SCAN+rVV10": 1.95, "rev-vdW-DF2": 1.48, "r²SCAN+rVV10 with spin–orbit coupling": 1.96, "G₀W₀ from r²SCAN, on HSE06's structure": 3.38}, "valence_band_from_the_vacuum_eV": {"HSE06": -7.44, "screened hybrid": -8.03, "r²SCAN+rVV10": -7.11, "rev-vdW-DF2": -6.95, "r²SCAN+rVV10 with spin–orbit coupling": -7.11}, "static_screening_length_in_r²SCAN+rVV10_Å": 46.2, "carriers_trapped_by_the_perfect_sheet": {"about": "In the same cells and methods, the sheet with no defect was searched for a pair of holes or of electrons that traps itself, from joined atoms and broken bonds, and in HSE06 for a single carrier, from a few distortions. A positive depth means that they are lower trapped than in the band, and a negative one that the state is metastable. No barrier to trapping was calculated, and none of this was checked against a measurement.", "states": [{"carriers": "two holes", "structure_in_HSE06": "Of the host's atoms, these have drawn together: S–S from 3.66 to 2.11 Å. Of the host's atoms, these have drawn apart: S–Sn from 2.56 to 3.73 Å and S–Sn from 2.56 to 3.74 Å. The sheet bends by 0.2 Å across the cell.", "transition": "(+2/0)", "above_the_valence_band_eV": {"HSE06": 0.08, "screened hybrid": 0.51, "r²SCAN+rVV10": -0.37}}]}, "formation_energy_eV_per_formula_unit": {"HSE06": -1.36, "r²SCAN+rVV10": -1.38, "rev-vdW-DF2": -1.11}}, "formation_energy_when_neutral_eV": {"from N₂ gas and α-S": {"HSE06": 4.25, "r²SCAN+rVV10": 4.17, "rev-vdW-DF2": 3.75, "r²SCAN+rVV10 in VASP": 4.16}, "on the two limits": "They are lower bounds, since a guest's own compounds with the host's elements may form first, which can raise them by several eV.", "Sn-rich, with N from N₂ gas": {"HSE06": 2.89, "r²SCAN+rVV10": 2.79, "rev-vdW-DF2": 2.64}, "S-rich, with N from N₂ gas": {"HSE06": 4.25, "r²SCAN+rVV10": 4.17, "rev-vdW-DF2": 3.75}}, "energy_to_part_it_into_its_two_neutral_defects_eV": {"HSE06": 0.64, "r²SCAN+rVV10": 0.65, "rev-vdW-DF2": 0.6}, "charge_with_the_Fermi_level_at_mid_gap": {"HSE06": "+1", "screened hybrid": "+1", "r²SCAN+rVV10": "+1", "rev-vdW-DF2": "+1"}, "charges_stable_within_the_gap": {"HSE06": [1, 0, -1], "screened hybrid": [2, 1, 0, -1]}, "charge_transition_levels": [{"transition": "(+2/+1)", "from_the_vacuum_eV": {"HSE06": -7.41, "screened hybrid": -7.43, "r²SCAN+rVV10": -7.41, "rev-vdW-DF2": -7.5, "r²SCAN+rVV10 with spin–orbit coupling": -7.41, "r²SCAN+rVV10 in VASP": -7.41}, "above_the_valence_band_eV": {"HSE06": 0.04, "screened hybrid": 0.6, "r²SCAN+rVV10": -0.29, "rev-vdW-DF2": -0.56, "r²SCAN+rVV10 with spin–orbit coupling": -0.3}, "below_the_conduction_band_eV": {"HSE06": 2.49, "screened hybrid": 2.99, "r²SCAN+rVV10": 2.25, "rev-vdW-DF2": 2.04, "r²SCAN+rVV10 with spin–orbit coupling": 2.25}, "notes_on_the_results": {"caution": ["In HSE06 and the screened hybrid the perfect sheet's own level for trapped holes is deeper than this one or within 0.2 eV of it, so in this step the defect holds them little better, if at all."]}}, {"transition": "(+1/0)", "from_the_vacuum_eV": {"HSE06": -5.68, "screened hybrid": -5.8, "r²SCAN+rVV10": -5.8, "rev-vdW-DF2": -5.92, "r²SCAN+rVV10 with spin–orbit coupling": -5.79, "r²SCAN+rVV10 in VASP": -5.82}, "above_the_valence_band_eV": {"HSE06": 1.76, "screened hybrid": 2.23, "r²SCAN+rVV10": 1.32, "rev-vdW-DF2": 1.03, "r²SCAN+rVV10 with spin–orbit coupling": 1.32}, "below_the_conduction_band_eV": {"HSE06": 0.76, "screened hybrid": 1.35, "r²SCAN+rVV10": 0.64, "rev-vdW-DF2": 0.46, "r²SCAN+rVV10 with spin–orbit coupling": 0.64}}, {"transition": "(0/-1)", "from_the_vacuum_eV": {"HSE06": -5.43, "screened hybrid": -5.45, "r²SCAN+rVV10": -5.41, "rev-vdW-DF2": -5.61, "r²SCAN+rVV10 with spin–orbit coupling": -5.41, "r²SCAN+rVV10 in VASP": -5.43}, "above_the_valence_band_eV": {"HSE06": 2.01, "screened hybrid": 2.57, "r²SCAN+rVV10": 1.7, "rev-vdW-DF2": 1.34, "r²SCAN+rVV10 with spin–orbit coupling": 1.7}, "below_the_conduction_band_eV": {"HSE06": 0.51, "screened hybrid": 1.01, "r²SCAN+rVV10": 0.25, "rev-vdW-DF2": 0.15, "r²SCAN+rVV10 with spin–orbit coupling": 0.25}}], "agreement_of_the_methods": "HSE06, r²SCAN+rVV10 and rev-vdW-DF2 agree on the sign of the formation energy from the elements, and span 0.50 eV, or 12% of the largest. HSE06, screened hybrid, r²SCAN+rVV10 and rev-vdW-DF2 agree on its charge at mid-gap. From the vacuum, the 4 functionals' (+2/+1) levels span 0.09 eV, or 4% of HSE06's gap. From the vacuum, the 4 functionals' (+1/0) levels span 0.24 eV, or 10% of HSE06's gap. From the vacuum, the 4 functionals' (0/-1) levels span 0.20 eV, or 8% of HSE06's gap.", "states": [{"charge": 2, "method": "HSE06", "net_spin_μB": 1, "structure": "One N lies 0.81 Å inwards and 0.08 Å sideways from a site of S, with 3 Sn at 2.18 Å. A site of S is empty, and around it Sn–Sn is 4.07, 4.11 and 4.18 Å, against 3.66 Å in the perfect sheet. The two sites are 3.65 Å apart, in one plane of atoms. The sheet bends by 0.2 Å across the cell.", "largest_moments_μB": ["N 0.78", "S 0.12"], "Bader_charges_e": ["N -1.10"], "one_electron_levels_in_the_gap_eV": {"HSE06": ["1.90: down, empty, 66% on N, 26% on S, 8% on Sn"], "r²SCAN+rVV10 with spin–orbit coupling": ["1.14: empty", "1.80 (×2): empty"]}, "charge_correction_eV": 2.38, "nearest_atoms": ["N 0.91 -1.62 0.45", "Sn -0.85 -0.80 -0.54", "Sn 0.96 -3.71 -0.21", "Sn 2.72 -0.55 -0.14", "Sn 1.12 2.80 -0.36", "Sn -2.95 2.80 -0.39", "S 2.80 -2.62 -1.65", "S 0.87 0.65 -1.65", "S -0.97 -2.82 -1.85", "S -2.50 -1.46 1.20", "S 2.56 1.57 1.28", "S -4.45 1.66 1.28", "S 4.48 -1.55 1.37", "S 0.90 4.68 1.30", "S -2.73 4.69 1.28", "S -0.87 -4.64 1.29", "S 2.72 -4.67 1.33", "S -0.91 3.69 -1.55", "S -2.70 0.61 -1.61"]}, {"charge": 1, "method": "HSE06", "net_spin_μB": 0, "structure": "One N lies 0.72 Å inwards and 0.06 Å sideways from a site of S, with 3 Sn at 2.07 and 2.10 (×2) Å. A site of S is empty, and around it Sn–Sn is 4.08 (×2) and 4.24 Å, against 3.66 Å in the perfect sheet. The two sites are 3.66 Å apart, in one plane of atoms. The sheet bends by 0.2 Å across the cell.", "Bader_charges_e": ["N -1.46"], "one_electron_levels_in_the_gap_eV": {"HSE06": ["0.23: filled, 54% on N, 40% on S, 6% on Sn"], "r²SCAN+rVV10 with spin–orbit coupling": ["0.42 (×2): filled"]}, "charge_correction_eV": 0.59, "nearest_atoms": ["N 0.91 -1.61 0.55", "Sn -0.75 -0.85 -0.41", "Sn 2.63 -0.64 -0.16", "Sn 0.99 -3.59 -0.17", "Sn -2.95 2.78 -0.35", "Sn 1.12 2.77 -0.41", "S 2.88 -2.70 -1.69", "S 0.85 0.66 -1.69", "S -1.02 -2.80 -1.83", "S -2.55 -1.50 1.26", "S 2.57 1.57 1.25", "S 0.90 4.66 1.28", "S 4.48 -1.58 1.35", "S -4.48 1.66 1.32", "S -2.73 4.68 1.29", "S -2.65 0.59 -1.49", "S -0.87 -4.65 1.30", "S 2.74 -4.68 1.34", "S -0.93 3.70 -1.55"]}, {"charge": 0, "method": "HSE06", "net_spin_μB": 1, "structure": "One N lies 0.77 Å inwards and 0.06 Å sideways from a site of S, with 3 Sn at 2.07 and 2.10 (×2) Å. A site of S is empty, and around it Sn–Sn is 3.88, 4.04 and 4.11 Å, against 3.66 Å in the perfect sheet. The two sites are 3.66 Å apart, in one plane of atoms. The sheet bends by 0.3 Å across the cell.", "largest_moments_μB": ["Sn 0.33", "S 0.16", "S 0.15", "S 0.13", "S 0.12"], "Bader_charges_e": ["N -1.45"], "one_electron_levels_in_the_gap_eV": {"HSE06": ["0.26: up, filled, 56% on N, 38% on S, 6% on Sn", "1.28: up, filled, 63% on S, 37% on Sn", "0.26: down, filled, 56% on N, 38% on S, 6% on Sn", "2.35: down, empty, 63% on S, 37% on Sn"], "r²SCAN+rVV10 with spin–orbit coupling": ["0.45 (×2): filled", "1.14: filled", "1.79: empty"]}, "nearest_atoms": ["N 0.88 -1.60 0.45", "Sn -0.79 -0.85 -0.51", "Sn 2.60 -0.62 -0.27", "Sn 0.97 -3.59 -0.24", "Sn -2.72 2.66 0.07", "Sn 1.11 2.79 -0.51", "S 2.88 -2.71 -1.76", "S 0.86 0.67 -1.79", "S -1.02 -2.87 -1.86", "S 2.55 1.57 1.14", "S -2.53 -1.58 1.26", "S 4.46 -1.56 1.27", "S 2.74 -4.66 1.29", "S 0.97 4.65 1.27", "S -0.85 -4.67 1.28", "S -2.68 0.51 -1.50", "S -4.57 1.52 1.51", "S -2.67 4.86 1.50", "S -0.90 3.78 -1.57"]}, {"charge": -1, "method": "HSE06", "net_spin_μB": 0, "structure": "One N lies 0.81 Å inwards and 0.10 Å sideways from a site of S, with 3 Sn at 2.08 and 2.10 (×2) Å. A site of S is empty, and around it Sn–Sn is 3.73, 3.92 and 4.13 Å, against 3.66 Å in the perfect sheet. The two sites are 3.66 Å apart, in one plane of atoms. The sheet bends by 0.4 Å across the cell.", "Bader_charges_e": ["N -1.45"], "one_electron_levels_in_the_gap_eV": {"HSE06": ["0.29: filled, 56% on N, 38% on S, 6% on Sn", "1.04: filled, 66% on S, 34% on Sn"], "r²SCAN+rVV10 with spin–orbit coupling": ["0.14 (×2): filled", "0.49 (×2): filled", "1.00 (×2): filled"]}, "charge_correction_eV": 0.58, "nearest_atoms": ["N 0.87 -1.59 0.39", "Sn -0.82 -0.85 -0.57", "Sn 2.57 -0.60 -0.34", "Sn 0.96 -3.59 -0.29", "Sn -2.50 2.54 0.49", "Sn 1.07 2.81 -0.56", "S 0.87 0.68 -1.85", "S 2.88 -2.72 -1.82", "S -1.01 -2.91 -1.89", "S 2.54 1.57 1.09", "S -2.51 -1.63 1.26", "S 4.45 -1.56 1.21", "S 2.74 -4.65 1.24", "S -0.83 -4.69 1.25", "S 1.01 4.66 1.28", "S -2.69 0.46 -1.50", "S -0.87 3.85 -1.57", "S -4.65 1.40 1.66", "S -2.62 5.01 1.66"]}], "lowest_neutral_shapes_of_the_search": [{"method": "r²SCAN+rVV10, roughly, in the small cell", "above_the_lowest_eV": 0.0, "net_spin_μB": 1, "structure": "One N lies 0.72 Å inwards and 0.06 Å sideways from a site of S, with 3 Sn at 2.09 and 2.12 (×2) Å. A site of S is empty, and around it Sn–Sn is 3.83, 4.02 and 4.07 Å, against 3.66 Å in the perfect sheet. The two sites are 3.65 Å apart, in one plane of atoms."}, {"method": "r²SCAN+rVV10, roughly, in the small cell", "above_the_lowest_eV": 0.71, "net_spin_μB": 1, "structure": "One N lies 0.61 Å inwards and 0.17 Å sideways from a site of S, with 3 Sn at 2.15, 2.18 and 2.26 Å. A site of S is empty, and around it Sn–Sn is 3.71, 3.87 and 4.05 Å, against 3.66 Å in the perfect sheet. The two sites are 3.65 Å apart, in one plane of atoms. The sheet bends by 0.2 Å across the cell."}], "run_times": ["r²SCAN+rVV10 single point in our DFT code (36 atoms): 12 s on 4 vCPUs (AMD EPYC).", "r²SCAN+rVV10 rough relaxations of the search, up to eight in turn, in our DFT code, 12 runs (35 atoms): 48 to 746 s each on 4 vCPUs (AMD EPYC 9755).", "relaxations with a learned potential, and not DFT (35 atoms): 3 s on one shared H100.", "r²SCAN+rVV10 single point in our DFT code, 7 runs (107 to 108 atoms): 35 to 168 s each on 16 vCPUs (AMD EPYC, AMD EPYC 9755, Intel Xeon 6975P-C).", "r²SCAN+rVV10 relaxation in our DFT code, 7 runs (107 atoms): 139 to 584 s each on 16 vCPUs (AMD EPYC 9755, Intel Xeon 6975P-C).", "HSE06 single point in our DFT code (108 atoms): 15 s on one H200.", "HSE06 relaxation in our DFT code, 13 runs (107 atoms): 15 to 30 s each on one H100.", "HSE06 search for a lower electronic state in our DFT code, 5 runs (107 atoms): 34 to 45 s each on one H100.", "r²SCAN+rVV10 search for a lower electronic state in our DFT code, 5 runs (107 atoms): 229 to 415 s each on 16 vCPUs (AMD EPYC 9755).", "screened hybrid single point in our DFT code (108 atoms): 28 s on one H200.", "screened hybrid single point with a search for a lower electronic state in our DFT code, 5 runs (107 atoms): 47 to 121 s each on one H100.", "rev-vdW-DF2 single point in our DFT code (108 atoms): 37 s on 16 vCPUs (AMD EPYC).", "rev-vdW-DF2 relaxation with a search for a lower electronic state in our DFT code, 5 runs (107 atoms): 193 to 575 s each on 16 vCPUs (AMD EPYC 9755, Intel Xeon 6975P-C).", "r²SCAN+rVV10 spin–orbit single point in our DFT code (108 atoms): 14 s on one H200.", "r²SCAN+rVV10 spin–orbit single point with a search for a lower electronic state in our DFT code, 5 runs (107 atoms): 13 to 32 s each on one H100."]}